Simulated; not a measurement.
{"formula": "PbCuNiF6", "space_group": "P-31c", "property": "relaxed structure and formation energy", "method": {"name": "r²SCAN+U (U = 2.4 eV on Ni)", "program": "dft", "known_error": "On oxides and halides with a U in our tests, it missed measured formation enthalpies by 0.03 eV per atom and volumes by 1% on average. Its competing phases and elements may have used any of our builds. Put on one zero, their energies agreed within 0.13 meV per atom in nine of ten, but about one magnetic run in fifty ended in another state."}, "notes": ["A learned potential took the relaxation's first steps, and DFT finished it. No distortion of lower symmetry was looked for, except any that an order of spins or orbitals brings, so the crystal may be unstable against one.", "The values with spin–orbit coupling rest on a further run, with no atom moved and the spins started along c. All the others leave it out. In our tests on four compounds of Pb, formation energies lay 0.12 eV per atom below measured enthalpies on average without the coupling, and 0.03 below with it.", "The hull is built from a list of measured and predicted phases of these elements, in the same method. Most of those were relaxed by a learned potential and then loosely by DFT, which in a few left the potential's cell as it was.", "The energies of the metals with a U, and of O₂, F₂ and Cl₂, each have a shift that is fitted to measured formation enthalpies.", "In our tests on fluorides of Cr and Co, the method favoured the metal's higher valence by about 0.2 eV per metal atom, which bears on the energy above the hull.", "The formation energy is relative to fcc Pb, fcc Cu, Ni's fitted energy and F₂'s fitted energy.", "Our list of phases has no other structure of this formula, so none was compared.", "Its gap is called direct or indirect in the zone of the magnetic cell, which is twice as large as the crystal's primitive cell and folds its bands.", "r²SCAN+U can choose the wrong magnetic order, or give one to a crystal that really has none."], "caution": "Some of these results are doubtful; see the notes after them.", "structure": {"cell": {"a": 5.301, "c": 10.532}, "sites": [["Pb", "2b", 0, 0, 0], ["Cu", "2c", "1/3", "2/3", 0.25], ["Ni", "2d", "2/3", "1/3", 0.25], ["F", "12i", 0.0021, 0.3678, 0.6449]], "relaxed_in": "r²SCAN+U (U = 2.4 eV on Ni)", "before_relaxation": {"source": "a calculated one from the Alexandria database", "space_group": "P-31c", "cell": {"a": 5.368, "c": 10.549}, "sites": [["Pb", "2b", 0, 0, 0], ["Cu", "2c", "1/3", "2/3", 0.25], ["Ni", "2d", "2/3", "1/3", 0.25], ["F", "12i", 0.0029, 0.3672, 0.644]]}}, "values": {"formation_energy_eV_per_atom": -2.215, "energy_above_hull_meV_per_atom": 36, "band_gap_eV": 1.13, "gap_is_direct": false, "least_direct_gap_eV": 1.15, "density_g_per_cm3": 5.75, "volume_Å3_per_atom": 14.24, "magnetic_order": "antiferromagnetic", "kind_of_order_is_decided_in_this_method": true, "net_moment_μB_per_formula_unit": 0.0, "formation_energy_with_spin_orbit_eV_per_atom": -2.172, "band_gap_with_spin_orbit_eV": 1.11, "dimensions_of_bonding": 3, "is_polar": false, "nearest_neighbours_Å": {"Ni–F": 2.01, "Cu–F": 2.02, "Pb–F": 2.47}, "neighbours": {"Pb": "6 F at 2.47 Å [PbF₆ octahedron, angles 86 to 94°]", "Cu": "6 F at 2.02 Å [CuF₆ octahedron, angles 81 to 94°]", "Ni": "6 F at 2.01 Å [NiF₆ octahedron, angles 82 to 94°]", "F": "1 Ni at 2.01 Å, 1 Cu at 2.02 Å (Ni–F–Cu 99°) and 1 Pb at 2.47 Å"}, "shortest_distances_of_other_pairs_Å": {"Cu–Ni": 3.06}, "lowest_mixture_of_other_formulas": [{"formula": "Pb2CuF6", "space_group": "P2_1/c", "share_of_atoms": 0.5, "formation_energy_eV_per_atom": -2.347, "structure_is_from": "our own calculations"}, {"formula": "NiF2", "space_group": "P4_2/mnm", "share_of_atoms": 0.333, "formation_energy_eV_per_atom": -2.309, "structure_is_from": "the Materials Project"}, {"formula": "CuF2", "space_group": "P2_1/c", "share_of_atoms": 0.167, "formation_energy_eV_per_atom": -1.847, "structure_is_from": "the Materials Project"}], "energy_above_that_mixture_meV_per_atom": 36}, "notes_on_the_results": {"notes": ["Through its 6 F, Pb shares corners with 6 Cu and 6 Ni. Through its 6 F, Cu shares edges with 3 Ni, and corners with 6 Pb. Through its 6 F, Ni shares edges with 3 Cu, and corners with 6 Pb.", "In its magnetic order, a distortion strains the crystal by up to 2.2% and shifts atoms by up to 0.09 Å, which is averaged out in the structure that is given. Before that averaging, Cu has 6 F (2 at 1.90, 2 at 2.08 and 2 at 2.10 Å); Ni has 6 F (4 at 1.99 and 2 at 2.05 Å).", "Occupations of the d shells' natural orbitals, out of 1 for each spin, with U = 2.4 eV on Ni: Ni, majority 1.00 × 5 and minority 1.00 × 3, 0.11, 0.10.", "The crystal has moments on Cu, which has no U, and in our tests on such compounds the gap in r²SCAN+U was typically a third of HSE06's."]}, "run_times": {"relaxation_and_ground_state": ["The learned potential PET-OMat, first guess at the structure, which DFT may not use (18 atoms): 6 s on 4 vCPUs (AMD EPYC).", "r²SCAN+U single point, 3 runs (18 atoms, spin-polarised): from 40 s to 46 s (both of those: 48 k-points) on 4 vCPUs (Intel Xeon), summing to 2.1 min.", "r²SCAN+U single point, 10 runs (spin-polarised): from 16 s to 63 s (both of those: 18 atoms, 150 k-points, light settings) on 16 vCPUs (Intel Xeon), summing to 6.2 min.", "r²SCAN+U search for the lowest filling of the orbitals (18 atoms, 12 k-points, spin-polarised, light settings): 2.4 min on 4 vCPUs (Intel Xeon).", "r²SCAN+U relaxation (18 atoms, 196 k-points, spin-polarised, 6 steps): 1.9 min on 16 vCPUs (Intel Xeon).", "r²SCAN+U single point (18 atoms, 150 k-points, light settings): 17 s on 4 vCPUs (Intel Xeon).", "r²SCAN+U single point, 19 runs (spin-polarised): from 13 s (18 atoms, 75 k-points, light settings) to 2.3 min (36 atoms, 96 k-points, light settings) on 16 vCPUs (Intel Xeon), summing to 17 min.", "r²SCAN+U relaxation, 2 runs (spin-polarised): 43 s (18 atoms, 75 k-points, 10 steps) and 63 s (36 atoms, 54 k-points, 8 steps) on 16 vCPUs (Intel Xeon).", "r²SCAN+U single point with band energies, 3 runs (36 atoms, spin-polarised): from 25 s (16 k-points, bands at 14 k-points) to 93 s (72 k-points, bands at 55 k-points) on 16 vCPUs (Intel Xeon), summing to 3.1 min.", "r²SCAN+U+SOC single point with band energies (36 atoms, 16 k-points, bands at 14 k-points): 87 s on 16 vCPUs (Intel Xeon).", "Together these used 8.7 vCPU-hours."]}}